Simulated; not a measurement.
{"formula": "KNi(CO3)2", "space_group": "R-3", "property": "a calculation that gave no result", "of": {"calculation": "magnetocrystalline anisotropy", "settings": {"functional": "r2SCAN", "self-consistent": false}}, "method": {"name": "magnetocrystalline anisotropy, for the crystal as relaxed in r²SCAN+U (U = 2.4 eV on Ni)", "program": "dft"}, "notes": ["The remaining notes are on the crystal's structure and ground state.", "r²SCAN+U can choose the wrong magnetic order, or give one to a crystal that really has none."], "caution": "The crystal's structure or ground state is in some doubt; see the notes after the results.", "structure": {"cell": {"a": 4.774, "c": 18.538}, "sites": [["K", "3a", 0, 0, 0], ["Ni", "3b", 0, 0, 0.5], ["C", "6c", 0, 0, 0.2276], ["O", "18f", 0.0363, 0.284, 0.2294]], "relaxed_in": "r²SCAN+U (U = 2.4 eV on Ni)", "starting_structure": "a calculated one from the Alexandria database"}, "ground_state": {"method": "r²SCAN+U", "program": "dft", "energy_above_hull_meV_per_atom": 54, "magnetic_order": "ferromagnetic", "kind_of_order_is_decided_in_this_method": false}, "notes_on_the_results": {"notes": ["The anisotropy is not settled, since the spins' response to spin–orbit coupling could not be solved.", "The remaining notes are on the crystal's structure and ground state.", "The magnetic order is undecided, since the lowest states are too close to rank with confidence.", "The crystal comes out as a metal with its U, which suits insulators: a U favours moments, and an order of charges or orbitals that would open a gap can be missed."]}, "run_times": {"this_calculation": ["r²SCAN single point with force-theorem magnetic anisotropy, stopped by an error (10 atoms, 320 k-points, spin-polarised): 25 s on 16 vCPUs (Intel Xeon)."]}}